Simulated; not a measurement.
{"formula": "Li3TaS4", "space_group": "P-43m", "property": "effective masses", "method": {"name": "r²SCAN+rVV10 without spin–orbit coupling or phonons, as the bare bands' conductivity masses, averaged over each edge's carriers at 300 K", "program": "The DFT code and BoltzTraP2 26.3.1", "known_error": "In our tests against HSE06 with spin–orbit coupling, r²SCAN's mean masses were 8% off for the electrons of 12 semiconductors and 13% off for the holes of nine, which were mostly too light."}, "notes": ["The distance to the next band is the least at one k-point, among the states within 0.1 eV of the edge.", "The remaining notes are on the crystal's structure and ground state.", "The gap in r²SCAN+rVV10 is typically 20 to 30% too narrow, by our tests."], "values": {"electron_mass_mₑ": 1.9, "electron_density_of_states_mass_mₑ": 5.9, "effective_density_of_conduction_states_at_300_K_per_cm3": 3.6e+20, "conduction_bottom_at": "X", "distance_to_the_next_conduction_band_eV": 0.0, "hole_mass_mₑ": 2.1, "hole_density_of_states_mass_mₑ": 5.0, "effective_density_of_valence_states_at_300_K_per_cm3": 2.8e+20, "valence_top_at": "M", "distance_to_the_next_valence_band_eV": 0.0}, "structure": {"cell": {"a": 6}, "sites": [["Li", "3c", 0, 0.5, 0.5], ["Ta", "1b", 0.5, 0.5, 0.5], ["S", "4e", 0.2817, 0.2817, 0.2817]], "relaxed_in": "r²SCAN+rVV10", "starting_structure": "a calculated one, made by putting other elements into a structure from the Materials Project or the Crystallography Open Database and relaxing it with the learned potential PET-OMat"}, "ground_state": {"method": "r²SCAN+rVV10", "program": "dft", "energy_above_hull_meV_per_atom": 101, "magnetic_order": "none"}, "notes_on_the_results": {"notes": ["The remaining notes are on the crystal's structure and ground state.", "The crystal lies 101 meV per atom above another structure of this formula, one built by analogy with a form of Li₃NbS₄, in space group I-43m."]}, "run_times": {"this_property": ["r²SCAN+rVV10 single point with band energies, 2 runs (8 atoms, 54 k-points): 4 s (bands at 19 k-points) and 10 s (bands at 68 k-points) on 4 vCPUs (AMD EPYC).", "r²SCAN+rVV10 single point with band energies, 4 runs (8 atoms, 54 k-points): from 3 s (bands at 106 k-points) to 15 s (bands at 320 k-points) on 16 vCPUs, summing to 35 s.", "BoltzTraP2, band interpolation and Boltzmann transport (8 atoms, 5 bands, 392 irreducible k-points): 9 s on 4 vCPUs (AMD EPYC).", "Together these used 11 vCPU-minutes."]}}